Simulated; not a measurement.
{"title": "The residual resistivity of amorphous ScAl", "composition, at.%": {"Sc": 50.0, "Al": 50.0}, "the perfect crystal": "ScAl (CsCl type), Pm-3m (221)", "series": ["The residual resistivity of amorphous Sc–Al", "The residual resistivity of ScAl (CsCl type) as it loses its order", "The residual resistivity of amorphous aluminides"], "method": "The Kubo–Greenwood formula, summed by our own script on the levels and velocities of plane-wave PAW DFT in VASP 6.6.1, in r²SCAN, PBEsol and LDA, all on structures that PBEsol relaxed at 400 eV on 2×2×2 k-points. Each method has one self-consistent run on each cell, on 8 other inequivalent k-points, at 400 eV, with a Gaussian smearing of 0.1 eV and the PBE PAW datasets Al and Sc_sv. The runs have no spin, and no moments were tried. A periodic cell conducts perfectly by itself, so each one's conductivity, as a mean over directions, was summed with an added scattering rate η of 0.1 to 0.5 eV (a Lorentzian's half width), and fitted to 1/(ρ + aη) + cη. The result is the cells' mean ρ, and the extrapolation is our own. The atoms are at rest, so it leaves out phonons, as well as grain boundaries, surfaces, spin–orbit coupling and localisation beyond the cell.", "structures found by": "Three glasses of 140 atoms in a cube were quenched on the learned potential PET-MAD-XS, which has no spin, with every mass set to 40 u. Each random packing was held at 3200 K for 4 ps, cooled to 960 K at a fixed volume, in 20 ps, and then further at zero pressure. The learned potential PET-MAD relaxed its atoms, and PBEsol then relaxed those and its volume. That is a far faster quench than any real one, and a deposited film may be less dense, differently ordered, partly crystalline or of several phases.", "our tests": "We haven't tested the size of the glass's cell, or the speed of its quench.", "lab check": "This method missed its lab check on glasses. r²SCAN (or PBEsol, for one with moments) was off by a factor of 1.5 on average, where our limit for passing is 1.35, against the measured resistivities of 14 amorphous alloys of transition metals with Si, Al or N. It was too low for 12 of them, and sevenfold too low for the richest in Si. It also put two of Ti with Si in the wrong order, among three pairs that differ only in composition. All were of two elements, only one had N, and none had Cu, Ru, Rh, Ir, B, C, O or two transition metals.", "doubts": ["Some of these results are doubtful; see the notes after them."], "results": {"r²SCAN": {"the residual resistivity, in µΩ·cm": 183, "the same from each cell alone, µΩ·cm": [188, 182, 180], "the same from η of 0.2 to 0.6 eV, µΩ·cm": 182, "states at the Fermi level, per eV and atom": 0.78, "the perfect crystal's states there": 0.36, "energy over the perfect crystal, eV per atom": 0.171}, "PBEsol": {"the residual resistivity, in µΩ·cm": 177, "the same from each cell alone, µΩ·cm": [180, 175, 174], "the same from η of 0.2 to 0.6 eV, µΩ·cm": 176, "states at the Fermi level, per eV and atom": 0.9, "the perfect crystal's states there": 0.4, "energy over the perfect crystal, eV per atom": 0.182}, "LDA": {"the residual resistivity, in µΩ·cm": 178, "the same from each cell alone, µΩ·cm": [181, 176, 176], "the same from η of 0.2 to 0.6 eV, µΩ·cm": 177, "states at the Fermi level, per eV and atom": 0.92, "the perfect crystal's states there": 0.4, "energy over the perfect crystal, eV per atom": 0.193}}, "the methods' range, as % of their mean": 3, "each element's rough share of the states at the Fermi level within the atoms' spheres, in r²SCAN, %": {"Sc": 91, "Al": 9}, "the relaxed cells, in PBEsol": {"density, g/cm³": 2.98, "the perfect crystal's density, g/cm³": 3.17, "swelling over the perfect crystal with as many atoms, % by volume (unsure by 0.5 points or more)": 6.5, "shortest and typical distance from an atom of the first element to the nearest of the second, Å": {"Al–Al": [2.52, 2.65], "Al–Sc": [2.66, 2.82], "Sc–Sc": [2.82, 3.08]}}, "the first cell": {"vectors, Å": [[14.097, 0.0, 0.0], [0.0, 14.097, 0.0], [0.0, 0.0, 14.097]], "atoms, Å": [["Al", 3.99, 2.34, 5.23], ["Al", 5.01, 6.67, 11.36], ["Al", 0.89, 5.02, 8.01], ["Al", 8.59, 12.86, 7.99], ["Al", 5.34, 7.83, 8.27], ["Al", 9.83, 6.19, 10.94], ["Al", 2.35, 6.13, 1.01], ["Al", 6.36, 7.06, 3.32], ["Al", 2.58, 3.01, 9.8], ["Al", 3.25, 8.13, 9.86], ["Al", 6.25, 11.72, 4.97], ["Al", 12.08, 7.37, 3.79], ["Al", 1.83, 12.84, 11.28], ["Al", 0.12, 7.72, 0.25], ["Al", 5.27, 13.73, 0.54], ["Al", 13.5, 2.67, 4.8], ["Al", 2.99, 4.74, 6.01], ["Al", 1.94, 12.39, 8.59], ["Al", 8.24, 2.86, 10.99], ["Al", 13.47, 4.08, 2.51], ["Al", 2.48, 0.23, 4.45], ["Al", 3.1, 10.5, 11.61], ["Al", 4.77, 12.23, 9.25], ["Al", 2.73, 3.52, 0.94], ["Al", 12.3, 0.83, 8.39], ["Al", 0.38, 8.07, 5.26], ["Al", 9.94, 11.41, 12.51], ["Al", 7.77, 8.59, 9.51], ["Al", 7.18, 2.55, 2.66], ["Al", 12.03, 0.22, 0.99], ["Al", 5.14, 14.06, 4.65], ["Al", 9.92, 1.66, 12.74], ["Al", 6.62, 4.87, 12.45], ["Al", 12.52, 10.7, 11.59], ["Al", 9.77, 4.17, 9.11], ["Al", 11.97, 5.09, 12.4], ["Al", 7.9, 4.85, 3.94], ["Al", 1.4, 11.88, 4.4], ["Al", 11.76, 1.89, 2.98], ["Al", 9.39, 3.97, 1.84], ["Al", 6.84, 11.6, 0.95], ["Al", 0.41, 6.63, 2.7], ["Al", 0.33, 1.98, 1.06], ["Al", 7.44, 10.45, 12.78], ["Al", 1.26, 11.78, 1.69], ["Al", 8.33, 13.74, 5.54], ["Al", 7.3, 2.96, 8.47], ["Al", 10.45, 7.31, 13.25], ["Al", 2.61, 9.6, 4.54], ["Al", 3.87, 0.57, 10.07], ["Al", 13.76, 1.94, 12.54], ["Al", 11.65, 6.3, 6.24], ["Al", 2.91, 12.46, 13.79], ["Al", 4.84, 3.25, 13.68], ["Al", 3.55, 10.09, 8.26], ["Al", 12.83, 11.61, 4.71], ["Al", 2.28, 0.28, 1.55], ["Al", 5.39, 0.96, 12.38], ["Al", 12.15, 5.53, 9.66], ["Al", 11.8, 1.0, 5.69], ["Al", 3.06, 0.39, 7.29], ["Al", 9.23, 9.43, 0.41], ["Al", 7.67, 7.8, 6.99], ["Al", 9.55, 10.16, 8.23], ["Al", 12.62, 11.89, 1.78], ["Al", 6.89, 8.54, 0.85], ["Al", 1.17, 6.67, 10.19], ["Al", 4.92, 9.25, 2.56], ["Al", 12.21, 9.83, 8.95], ["Al", 10.69, 11.86, 9.99], ["Sc", 11.07, 4.57, 4.13], ["Sc", 4.69, 10.04, 13.94], ["Sc", 3.67, 5.47, 8.97], ["Sc", 7.84, 11.55, 10.3], ["Sc", 4.57, 1.66, 2.4], ["Sc", 2.44, 7.84, 12.55], ["Sc", 7.32, 13.6, 2.86], ["Sc", 6.79, 0.4, 10.02], ["Sc", 0.24, 13.63, 6.5], ["Sc", 3.1, 6.93, 3.86], ["Sc", 0.91, 9.73, 10.0], ["Sc", 11.29, 12.45, 7.06], ["Sc", 13.94, 14.07, 3.27], ["Sc", 1.28, 2.51, 6.92], ["Sc", 10.19, 7.31, 8.34], ["Sc", 12.22, 3.68, 7.4], ["Sc", 9.3, 7.5, 4.75], ["Sc", 0.61, 10.45, 6.9], ["Sc", 9.76, 12.21, 1.05], ["Sc", 8.0, 13.5, 12.88], ["Sc", 11.8, 3.07, 0.32], ["Sc", 6.81, 2.39, 5.5], ["Sc", 9.53, 1.62, 7.39], ["Sc", 0.27, 13.5, 13.7], ["Sc", 2.94, 4.82, 12.25], ["Sc", 9.44, 1.15, 1.45], ["Sc", 11.75, 9.26, 6.03], ["Sc", 7.67, 9.98, 3.11], ["Sc", 2.57, 1.52, 12.74], ["Sc", 11.98, 6.15, 1.17], ["Sc", 0.21, 4.1, 10.72], ["Sc", 11.97, 9.62, 0.06], ["Sc", 4.81, 6.93, 0.27], ["Sc", 9.82, 0.41, 10.06], ["Sc", 6.8, 4.98, 1.12], ["Sc", 0.7, 0.98, 9.9], ["Sc", 0.15, 5.27, 5.26], ["Sc", 2.6, 7.64, 6.96], ["Sc", 8.97, 10.88, 5.57], ["Sc", 4.15, 12.08, 2.77], ["Sc", 7.21, 5.73, 9.54], ["Sc", 5.33, 8.96, 5.39], ["Sc", 9.31, 4.6, 13.22], ["Sc", 6.47, 10.63, 7.71], ["Sc", 7.39, 2.28, 13.82], ["Sc", 3.65, 11.91, 6.19], ["Sc", 8.87, 4.82, 6.59], ["Sc", 4.6, 2.79, 7.84], ["Sc", 1.89, 3.1, 3.54], ["Sc", 0.75, 10.39, 13.25], ["Sc", 10.05, 9.09, 11.04], ["Sc", 5.24, 3.21, 10.71], ["Sc", 13.41, 12.48, 9.55], ["Sc", 11.64, 2.73, 10.73], ["Sc", 10.81, 9.91, 3.01], ["Sc", 0.28, 4.65, 13.88], ["Sc", 11.72, 13.63, 12.27], ["Sc", 10.63, 13.26, 3.75], ["Sc", 6.0, 14.03, 7.29], ["Sc", 4.84, 4.44, 3.35], ["Sc", 7.66, 7.51, 12.48], ["Sc", 9.05, 6.89, 1.76], ["Sc", 13.94, 9.56, 2.9], ["Sc", 2.42, 8.99, 1.46], ["Sc", 5.54, 9.49, 10.79], ["Sc", 13.55, 7.48, 8.02], ["Sc", 12.97, 7.72, 11.61], ["Sc", 5.24, 12.34, 12.06], ["Sc", 5.68, 5.77, 6.19], ["Sc", 9.39, 2.09, 4.4]]}, "notes_on_the_results": {"doubts": ["A relaxation stopped early, with forces of up to 0.09 eV/Å and pressures of up to 0.1 GPa."]}, "run_times": ["melting and quenching, on the learned potential PET-MAD-XS, 3 runs (140 atoms): 873 to 895 s each on 4 vCPUs (AMD EPYC).", "relaxations with the learned potential PET-MAD, and not DFT, 4 runs (140 to 212 atoms): 22 to 43 s each on 4 vCPUs (AMD EPYC).", "PBEsol relaxation, in VASP, 9 runs (140 to 212 atoms): 577 to 3,298 s each on 32 vCPUs (AMD EPYC).", "r²SCAN single point with optical matrix elements, in VASP, 6 runs (140 to 212 atoms): 1,610 to 5,540 s each on 32 vCPUs (AMD EPYC, Intel Xeon).", "PBEsol single point with optical matrix elements, in VASP, 6 runs (140 to 212 atoms): 900 to 3,166 s each on 32 vCPUs (AMD EPYC, Intel Xeon).", "LDA single point with optical matrix elements, in VASP, 6 runs (140 to 212 atoms): 799 to 2,932 s each on 32 vCPUs (AMD EPYC, Intel Xeon)."]}